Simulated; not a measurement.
{"material": "amorphous In₆₀Sn₁₄W₁₄Ga₁₂ oxide", "family": "amorphous oxide semiconductors", "design": {"base": "In", "second": "Ga", "second_percent": 12, "third": "W", "third_percent": 14, "fourth": "Sn", "fourth_percent": 14}, "nominal_atomic_percent": {"Ga": 4.32, "In": 21.58, "O": 64.03, "Sn": 5.04, "W": 5.04}, "method": "One cell of this glass, which learned potentials quenched from the melt and DFT then relaxed. One cell's values scatter about the glass's. Springs kept the hot anions from pairing. So fast a quench leaves more disorder than a real glass has, and the composition may really crystallise or unmix. VASP then calculated the cells in r²SCAN+rVV10 at one k-point, without spin. A cell counts as relaxed if no force is over 0.15 eV/Å. A learned potential proposes how the ions follow a strain or a field, and directions in which it slides are pinned. That can leave one cell's modulus a fifth too high. The moduli are Voigt's averages, an upper bound. Neighbours are counted within 1.32 times the cation's usual distance to its three nearest anions, and their means are over the cations. The mean bond length averages each kind of bond's median. The formation energy is from the elements' crystals and molecules, whose runs had their own cutoff and k-meshes, with no correction. The electrons' responses are plain r²SCAN's. The spectrum is of independent electrons on a finer mesh, with the empty bands raised by HSE06's shift. Tauc's line is fitted where α is 30,000 to 200,000 per cm, and no gap is given where it ends well below the cells' lowest transitions. The index is at 633 nm, from ε∞ in a finite field, with that spectrum's dispersion.", "check_against_measurements": {"summary": "Against measurements on dense films and bulk glasses of oxides and oxynitrides, this method's mean error, and its root-mean-square error in a change, were: density 1% low and 5% (45 cases); Young's modulus 18% low and 21% (29 cases); index 1% high and 3% (34 cases); dielectric constant κ 3% low and 37% (76 cases); Tauc gap 13% low and 23% (31 cases, and 1 with no value). Over amorphous materials of all sorts, they were 1% high and 2% for 50 bond lengths, and 1% high and 13% for 53 coordination numbers. No formation energy or thermal conductivity was compared.", "properties": {"density": {"bar": "met", "least_change_taken_as_resolved": "12%"}, "Young's modulus": {"bar": "missed, with an error in a change of 21% (23% among films), against a bar of 11% and 64% for predicting no change", "least_change_taken_as_resolved": "26%"}, "refractive index": {"bar": "missed, with an error in a change of 4.1% among films, against a bar of 3.5% and 19% for predicting no change", "least_change_taken_as_resolved": "7%"}, "dielectric constant κ": {"bar": "missed, with an error in a change of 37% (45% among films), against a bar of 15% and 90% for predicting no change", "least_change_taken_as_resolved": "57%"}, "mean bond length": {"bar": "missed, with an error in a change of 2.7% among films, against a bar of 2% and 22% for predicting no change", "least_change_taken_as_resolved": "4%"}, "mean coordination number": {"bar": "missed, with an error in a change of 13% (15% among films), against a bar of 10% and 69% for predicting no change", "least_change_taken_as_resolved": "17%"}}}, "atoms_in_the_cell": {"Ga": 5, "In": 21, "O": 64, "Sn": 5, "W": 5}, "density_g_per_cm3": 6.393, "youngs_modulus_gpa": 98.275, "mean_coordination": 5.333, "mean_bond_length_angstrom": 2.052, "formation_energy_ev_per_atom": -1.893, "bulk_modulus_gpa": 88.473, "shear_modulus_gpa": 37.371, "failures": [], "structure_from_the_learned_potential": {"cubic_cell_side_angstrom": 11.149, "positions_angstrom": {"Ga": [[9.226, 4.11, 2.503], [4.384, 4.348, 9.488], [1.622, 0.491, 8.364], [3.408, 10.389, 10.183], [5.868, 0.285, 1.406]], "In": [[1.475, 7.245, 10.393], [10.433, 4.107, 10.622], [9.22, 1.333, 8.289], [4.039, 5.642, 4.406], [9.734, 7.291, 3.342], [0.182, 3.309, 7.245], [6.843, 3.615, 4.301], [6.228, 8.521, 3.492], [1.7, 5.378, 1.639], [6.015, 0.461, 4.917], [3.023, 0.603, 3.71], [4.138, 9.732, 6.728], [4.49, 3.71, 1.507], [6.538, 3.569, 7.569], [6.636, 9.955, 9.871], [7.805, 9.439, 6.555], [7.171, 2.81, 10.98], [5.414, 6.636, 0.439], [9.584, 1.24, 4.542], [3.07, 8.532, 1.806], [3.687, 2.539, 6.468]], "O": [[10.651, 8.045, 10.388], [5.874, 2.153, 1.268], [1.421, 7.398, 1.46], [2.129, 5.059, 3.68], [7.398, 7.394, 7.06], [9.814, 6.446, 5.538], [4.644, 2.942, 8.299], [5.026, 10.815, 10.94], [7.09, 10.124, 2.153], [7.561, 2.472, 8.99], [2.591, 0.72, 1.606], [8.304, 8.749, 10.403], [8.392, 5.48, 3.458], [7.551, 0.352, 0.205], [10.005, 10.729, 11.075], [1.341, 7.654, 8.316], [0.625, 5.284, 7.734], [9.805, 8.624, 7.51], [0.345, 3.974, 5.293], [7.448, 6.789, 0.874], [0.061, 8.537, 4.091], [0.428, 1.679, 3.832], [11.033, 11.092, 8.432], [3.138, 10.545, 8.365], [4.049, 7.584, 7.076], [5.898, 2.398, 5.789], [5.914, 6.607, 4.533], [5.094, 4.092, 3.45], [2.351, 3.232, 1.944], [5.016, 0.359, 3.085], [2.034, 9.656, 5.98], [2.097, 0.641, 10.225], [8.316, 10.617, 8.507], [5.651, 4.46, 10.933], [8.127, 8.2, 4.423], [9.134, 5.829, 10.049], [2.791, 8.866, 10.892], [3.452, 4.791, 6.284], [8.474, 2.693, 3.492], [3.965, 0.474, 5.709], [0.946, 5.232, 10.87], [10.031, 6.332, 1.453], [7.571, 4.511, 6.043], [3.279, 3.068, 10.747], [10.399, 2.882, 9.019], [3.243, 5.804, 9.335], [1.445, 7.021, 5.818], [9.851, 2.012, 6.445], [2.344, 9.823, 3.34], [0.35, 2.363, 0.372], [5.776, 5.344, 8.405], [11.086, 4.106, 2.576], [3.215, 7.587, 4.015], [9.302, 8.725, 1.699], [5.956, 9.478, 7.92], [2.768, 2.551, 4.491], [8.83, 3.662, 0.752], [5.779, 9.54, 5.282], [1.836, 2.026, 7.404], [8.037, 0.052, 5.398], [5.614, 7.929, 10.004], [3.823, 5.718, 1.394], [5.078, 8.257, 1.82], [9.548, 0.237, 2.614]], "Sn": [[7.771, 6.365, 5.358], [5.725, 7.301, 8.142], [10.918, 7.03, 7.082], [9.973, 9.602, 9.313], [2.575, 6.177, 7.476]], "W": [[1.161, 3.382, 3.871], [9.043, 7.117, 0.119], [8.85, 10.457, 1.315], [2.058, 1.983, 0.433], [1.757, 8.522, 4.662]]}}, "structure_relaxed_by_dft": {"cubic_cell_side_angstrom": 11.122, "positions_angstrom": {"Ga": [[9.195, 4.094, 2.486], [4.37, 4.327, 9.478], [1.625, 0.473, 8.317], [3.396, 10.353, 10.164], [5.848, 0.28, 1.415]], "In": [[1.47, 7.23, 10.379], [10.395, 4.105, 10.578], [9.197, 1.323, 8.273], [4.031, 5.657, 4.424], [9.723, 7.284, 3.323], [0.181, 3.294, 7.205], [6.837, 3.615, 4.281], [6.22, 8.504, 3.479], [1.663, 5.376, 1.647], [6.005, 0.465, 4.899], [2.984, 0.621, 3.703], [4.136, 9.705, 6.693], [4.464, 3.708, 1.522], [6.527, 3.558, 7.549], [6.618, 9.945, 9.836], [7.796, 9.414, 6.52], [7.145, 2.771, 10.959], [5.385, 6.624, 0.432], [9.593, 1.221, 4.531], [3.055, 8.499, 1.83], [3.691, 2.536, 6.449]], "O": [[10.631, 8.034, 10.379], [5.858, 2.154, 1.307], [1.369, 7.398, 1.524], [2.133, 5.045, 3.699], [7.396, 7.371, 7.052], [9.8, 6.413, 5.513], [4.643, 2.915, 8.289], [5.014, 10.8, 10.914], [7.091, 10.09, 2.134], [7.535, 2.447, 8.969], [2.617, 0.711, 1.586], [8.28, 8.744, 10.389], [8.353, 5.459, 3.448], [7.544, 0.371, 0.195], [9.997, 10.709, 11.028], [1.329, 7.645, 8.3], [0.623, 5.261, 7.71], [9.781, 8.595, 7.481], [0.288, 3.956, 5.248], [7.421, 6.772, 0.868], [0.014, 8.558, 4.141], [0.503, 1.624, 3.86], [11.005, 11.049, 8.398], [3.14, 10.494, 8.339], [4.043, 7.558, 7.049], [5.884, 2.398, 5.766], [5.902, 6.609, 4.546], [5.092, 4.128, 3.44], [2.336, 3.224, 1.939], [4.984, 0.315, 3.087], [2.008, 9.651, 5.991], [2.075, 0.631, 10.189], [8.292, 10.585, 8.472], [5.639, 4.444, 10.928], [8.117, 8.186, 4.409], [9.115, 5.836, 9.99], [2.793, 8.82, 10.883], [3.455, 4.777, 6.294], [8.463, 2.666, 3.486], [3.948, 0.476, 5.691], [0.938, 5.228, 10.838], [10.005, 6.287, 1.451], [7.562, 4.5, 6.033], [3.258, 3.069, 10.702], [10.375, 2.871, 8.985], [3.24, 5.804, 9.329], [1.441, 7.001, 5.796], [9.825, 1.993, 6.428], [2.307, 9.813, 3.333], [0.337, 2.361, 0.364], [5.777, 5.331, 8.399], [11.056, 4.07, 2.557], [3.216, 7.596, 4.023], [9.296, 8.692, 1.681], [5.941, 9.461, 7.891], [2.799, 2.582, 4.478], [8.792, 3.66, 0.732], [5.78, 9.517, 5.268], [1.838, 2.023, 7.376], [8.028, 0.05, 5.371], [5.598, 7.923, 9.98], [3.776, 5.719, 1.38], [5.067, 8.237, 1.817], [9.557, 0.233, 2.598]], "Sn": [[7.761, 6.349, 5.345], [5.717, 7.286, 8.122], [10.893, 7.002, 7.055], [9.945, 9.571, 9.276], [2.568, 6.168, 7.47]], "W": [[1.17, 3.377, 3.849], [9.023, 7.107, 0.12], [8.842, 10.434, 1.297], [2.047, 1.974, 0.422], [1.731, 8.526, 4.66]]}}, "run_times": ["melt and quench on the learned potential PET-MAD-S 1.6 (with VASP's single points, to correct its pressure), 6 runs (100 atoms): 2,477 to 5,508 s each on 16 vCPUs (AMD EPYC, Intel Xeon).", "r²SCAN+rVV10 relaxation in VASP, 6 runs (100 atoms): 1,897 to 8,005 s each on 16 vCPUs (AMD EPYC, Intel Xeon).", "r²SCAN response to a field in VASP, 4 runs (100 atoms): 2,270 to 3,954 s each on 16 vCPUs (AMD EPYC).", "r²SCAN+rVV10 force constants in VASP, 4 runs (100 atoms): 1,380 to 2,241 s each on 16 vCPUs (AMD EPYC).", "r²SCAN+rVV10 elastic constants in VASP, 6 runs (100 atoms): 2,913 to 3,882 s each on 16 vCPUs (AMD EPYC).", "HSE06 levels in VASP, 4 runs (100 atoms): 266 to 400 s each on 16 vCPUs (AMD EPYC, Intel Xeon).", "r²SCAN optical spectrum in VASP, 4 runs (100 atoms): 1,119 to 4,329 s each on 16 vCPUs (AMD EPYC, Intel Xeon)."]}